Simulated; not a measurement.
{"formula": "V2Rh3Pt3", "space_group": "P-6m2", "property": "relaxed structure and formation energy", "method": {"name": "r²SCAN", "program": "dft", "known_error": "On magnetic metals in our tests, it missed measured formation enthalpies by 0.08 eV per atom and volumes by 2% on average. Its competing phases and elements may have used any of our builds. Put on one zero, their energies agreed within 0.13 meV per atom in nine of ten, but about one magnetic run in fifty ended in another state."}, "notes": ["A learned potential took the relaxation's first steps, and DFT finished it. No distortion of lower symmetry was looked for, except any that an order of spins or orbitals brings, so the crystal may be unstable against one.", "The values with spin–orbit coupling rest on a further run, with no atom moved and the spins started along c. All the others leave it out.", "The hull is built from a list of measured and predicted phases of these elements, in the same method. Most of those were relaxed by a learned potential and then loosely by DFT, which in a few left the potential's cell as it was.", "In our tests the cohesive energies of 22 transition metals missed by 0.4 eV per atom on average, and a compound carries its elements' errors in proportion.", "The states at the Fermi level are averaged over about 0.1 eV.", "A label such as V1 counts that element's sites, in the structure's order.", "The formation energy is relative to bcc V, fcc Rh and fcc Pt.", "r²SCAN can give a metal moments that are too large, or that the real one lacks, and can choose the wrong order."], "caution": "Some of these results are doubtful; see the notes after them.", "values": {"formation_energy_eV_per_atom": -0.463, "energy_above_hull_meV_per_atom": 18, "cohesive_energy_eV_per_atom": 5.8, "band_gap_eV": 0.0, "states_at_fermi_level_per_eV_per_atom": 0.82, "unenhanced_sommerfeld_coefficient_mJ_per_K2_per_mol_of_atoms": 1.94, "density_g_per_cm3": 14.73, "volume_Å3_per_atom": 14.03, "magnetic_order": "ferrimagnetic", "kind_of_order_is_decided_in_this_method": false, "net_moment_μB_per_formula_unit": 0.15, "formation_energy_with_spin_orbit_eV_per_atom": -0.46, "band_gap_with_spin_orbit_eV": 0.0, "states_at_fermi_level_with_spin_orbit_per_eV_per_atom": 0.82, "dimensions_of_bonding": 3, "is_polar": false, "nearest_neighbours_Å": {"V–Rh": 2.67, "V–Pt": 2.68}, "neighbours": {"V1": "6 Pt at 2.68 Å and 6 Rh at 2.73 Å [anticuboctahedron]", "V2": "6 Rh at 2.67 Å and 6 Pt at 2.73 Å [anticuboctahedron]", "Rh": "4 V (2 at 2.67 and 2 at 2.73 Å), 4 Rh (2 at 2.69 and 2 at 2.77 Å) and 4 Pt at 2.69 Å [anticuboctahedron]", "Pt": "4 V (2 at 2.68 and 2 at 2.73 Å), 4 Rh at 2.69 Å and 4 Pt (2 at 2.72 and 2 at 2.75 Å) [anticuboctahedron]"}, "shortest_distances_of_other_pairs_Å": {"V–V": 3.83}, "lowest_mixture_of_other_formulas": [{"formula": "V2Rh5Pt", "space_group": "Amm2", "share_of_atoms": 0.6, "formation_energy_eV_per_atom": -0.453, "structure_is_from": "OQMD"}, {"formula": "VPt3", "space_group": "Pm-3m", "share_of_atoms": 0.4, "formation_energy_eV_per_atom": -0.524, "structure_is_from": "the Materials Project"}], "energy_above_that_mixture_meV_per_atom": 18}, "structure": {"cell": {"a": 5.464, "c": 4.342}, "sites": [["V", "1a", 0, 0, 0], ["V", "1d", "1/3", "2/3", 0.5], ["Rh", "3j", 0.4975, 0.5025, 0], ["Pt", "3k", 0.8342, 0.1658, 0.5]], "relaxed_in": "r²SCAN", "before_relaxation": {"source": "a calculated one from the Open Quantum Materials Database", "space_group": "P-6m2", "cell": {"a": 5.483, "c": 4.349}, "sites": [["V", "1a", 0, 0, 0], ["V", "1d", "1/3", "2/3", 0.5], ["Rh", "3j", 0.497, 0.503, 0], ["Pt", "3k", 0.8345, 0.1655, 0.5]]}}, "notes_on_the_results": {"notes": ["Another structure of this formula, one from OQMD in space group Pm, lies 17 meV per atom below the crystal. That structure has a formation energy of −0.480 eV per atom and 14.0 Å³ per atom, and is listed with 8 atoms in its primitive cell. On its own mesh of k-points, that structure's gap is zero in r²SCAN.", "The magnetic order is undecided, since the lowest states are too close to rank with confidence."]}, "run_times": {"relaxation_and_ground_state": ["The learned potential PET-OMat, first guess at the structure, which DFT may not use (8 atoms): 7 s on 4 vCPUs (Intel Xeon).", "r²SCAN single point, 13 runs (8 atoms): from 17 s (441 k-points, light settings) to 90 s (441 k-points, spin-polarised, light settings) on 4 vCPUs (Intel Xeon), summing to 9.9 min.", "r²SCAN single point, 4 runs (16 atoms, spin-polarised): from 11 s (245 k-points, light settings) to 34 s (486 k-points) on 16 vCPUs, summing to 95 s.", "r²SCAN relaxation (8 atoms, 441 k-points, spin-polarised, 5 steps): 10 s on 16 vCPUs (AMD EPYC).", "r²SCAN single point with band energies (8 atoms, 972 k-points, bands at 166 k-points, spin-polarised): 16 s on 16 vCPUs (AMD EPYC).", "r²SCAN single point with density of states (8 atoms, 189 k-points, 1,512-point k-mesh for the density of states, spin-polarised): 51 s on 4 vCPUs (Intel Xeon).", "r²SCAN+SOC single point with density of states (8 atoms, 189 k-points, 1,512-point k-mesh for the density of states): 50 s on 16 vCPUs (Intel Xeon).", "Together these used 89 vCPU-minutes."]}}